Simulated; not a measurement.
{"film": "amorphous In–Ga–Zn oxide (In:Ga:Zn = 10:1:1)", "defect": "a doubly ionised oxygen vacancy", "series": "Oxygen vacancies in whole cells of amorphous In–Ga–Zn oxides, from film to film", "method": "Plane-wave PAW DFT in our DFT code, at the one k-point (¼, ¼, ¼) and at the film's own fixed lattice. r²SCAN found the structures, with the middle of a smooth cutoff at 330 eV in the searches and then at 540 eV. HSE06, DD-PBE0 and HISS are single points at those structures, at 510 eV. DD-PBE0 has 1/ε∞ = 0.25 of exact exchange, by the film's calculated ε∞, and HISS is a double range-separated hybrid. An even number of electrons was relaxed without spin, and then tested for a lower magnetic state in r²SCAN, but not in the hybrids. \"HSE06, relaxed\" has each structure converged again in HSE06. The search alone was at the k-point (½, ½, ½). A site is named by the metals about its O in the perfect film. A vacancy's site is the O's place that is left over when all O are matched to those by the least movement. The vacancy was relaxed at every O, and again with each near O halfway into it. Further starts came from a learned potential, which relaxed nine hard shakes at every O, and annealed the 16 lowest sites for 16 ps at up to 900 K. The neutral vacancy was relaxed at every O and about the lowest ionised forms, with metals drawn together, but had no anneal of its own, which may raise the level. A neutral form counts only if it keeps its electrons, though one that gives them to the conduction band may lie lower. A minimum or a hop wasn't kept if its atoms that move over 0.5 Å (16 or more, for a neutral form) form a chain across the cell, and so join their own images. A glass can relax for good when it's disturbed. So at low or limiting minima the defect was undone and the film relaxed, and any gain of over 0.05 eV was added back there, and at each minimum that is nearer to that film than to the first. That test can miss a gain, so a low site may still owe some of its depth to one. It can also find a gain that a form hadn't taken, which puts that form too high. A vacancy's O was put back in its own place and in other holes, 24 of them for the lowest sites. A minimum's chain across the cell was counted from the first film. But once the search had ended, up to two refused minima of charge +2 were tested further, if they lay over 0.05 eV under the lowest and had no chain as counted from a film that had relaxed for good. Each was kept if it stayed that low after more tests for a gain, and also after allowing for its change against plain vacancies in a cell four times as large. A gain that those tests found was also added back at any kept minimum that is nearer to its film than to every earlier one. The table's energies are r²SCAN single points at 540 eV on the search's structures. An O's lowest minimum may also be one that the search for hops came upon, and the low sites were searched hardest. The cell's lowest were relaxed again at 540 eV. A linear fit of ours, of the hybrids' energies to interatomic distances, then picked any further minima of charge +2 that a hybrid might put under the lowest, and up to three of those were converged too. One was passed over if it lay in another relaxed film, or if its own or a neighbour's undoing showed a gain in r²SCAN, or by that fit one of over half its depth in a hybrid. No value is the fit's. A formation energy has the Fermi level at the same method's conduction edge, with the atoms at rest, counts O from ½O₂ and H from ½H₂, and has Kumagai and Oba's correction for a charge's images, as the mean over the cell's converged structures at that charge. The level is the Fermi level at which the lowest forms that were found at the two charges tie, wherever they lie in the cell. It's counted from that edge, so one in the gap is negative. Lengths, charges and harmonic wavenumbers are r²SCAN's. In, Ga and Zn count as bonded to O within 2.65, 2.35 and 2.5 Å, and to H within 2.45, 2.2 and 2.25. A bond to O is broken or made if it passes that by 0.15 Å on both sides.", "film's_making": "The film is modelled by 7 cubic, periodic and stoichiometric cells of 177 atoms, with no surface and no hydrogen of their own. A learned potential cooled each from a melt, at 30 K/ps from 1,900 to 700 K, at no pressure. Most compositions were cooled more slowly, but those like this one then tend to crystallise. 1 more of this film's cells was dropped for beginning to crystallise. r²SCAN relaxed the cells to zero pressure, though a cube keeps a shear stress of about 1 GPa, and aged them: it put a vacancy (neutral, and +2) or a proton at each O, or a hydride beside each metal atom, relaxed, undid that and relaxed again, and kept any form that was over 0.04 eV lower with no O–O or metal–metal bond. A wider search can still find lower ones. A sputtered or ALD film isn't made so, and its structure may differ.", "known_errors": "In six cells of different compositions, r²SCAN's search for the ionised vacancy went on with more starts at every O, about 65% more hops and a longer anneal at 1,000 K, which lowered the lowest site in two, by 0.05 and 0.15 eV (2 and 10% of the long-range barrier). None of those cells was of lowered density. A minimum that is nearer to several relaxed films than to the first takes the greatest of their gains, which may be too much. At the search's own sites every method takes r²SCAN's gain, which the lowest has in about a third of the cells. Some of a site's depth in a hybrid may be a gain of the film's that r²SCAN lacks. The remaining tests were of defects at single sites in such films. Forms in five compositions were relaxed again in cells eight times as large, in r²SCAN at the lower cutoff and with no new search. Some bare vacancies then gave their electrons to the band, and fell by 0.4 to 1.5 eV (30% of r²SCAN's gap or more), so the small cell can hold forms that a film wouldn't. They were all three neutral ones whose filled level lay within 0.3 eV of the conduction edge, three of 13 from there to 0.7, and seven of nine at +1 within 0.6, but none of 13 deeper forms. With electrons kept at the defect, 39 levels moved by 0.05 eV (root mean square; 4% of that gap), and 81 formation energies by 0.06, but 20 others, in which more than five atoms move over 0.5 Å, by 0.18 (15%). At the same structures, 16 r²SCAN levels differed in VASP by 0.04 eV, and 40 formation energies by 0.07 (root mean squares; 3 and 5% of the gap). From each method's conduction edge, 29 levels lay on average 0.57 eV higher in r²SCAN than in the RPA with G₀W₀'s edge, and 0.40 higher in HSE06 (19 and 14% of G₀W₀'s gap). DD-PBE0's and HISS's differed from the RPA's by 2 and 5% of it (root mean squares), though their gaps are 17% wider.", "lab_check": "We found no measured thermodynamic level or formation energy of this defect in an amorphous film, so those and their trends with composition are unchecked. In crystalline ZnO, each method makes the vacancy deep, with no stable +1 charge, as is observed. Its filled level's depth there was 32% (1.0 eV) less than its absorption peak's energy in HSE06, which misses our bar of 0.8 eV, and 9 to 11% less in DD-PBE0 and HISS. With no bar set, 53 neutral vacancies' filled levels in amorphous InGaZnO₄ were compared with the mean optical depths of states in two sorts of transistor, which were put down to vacancies only by comparison with DFT. On average HSE06's were 17 and 31% too shallow, DD-PBE0's 36 and 13% too deep, and HISS's within 15%. HSE06's gap of amorphous InGaZnO₄ is 21% under measured ones, and DD-PBE0's and HISS's are 8 to 9% over.", "cell": {"name": "cell 2", "atoms": "In60 Ga6 Zn6 O105", "side_Å": 13.31, "film's_density_g/cm³": 6.57, "defects_per_cm³": "4e+20"}, "table_in_r²SCAN": {"columns": "the O that was taken out and its metals; after a plain relaxation, the O whose place is vacant, the furthest move of an atom in Å and the energy; and the energy of the lowest minimum that was found with the first O's place vacant. Energies are in eV, over the table's lowest.", "rows": ["72 In4 128 2.3 0.42 none", "73 In3Zn 73 0.6 1.43 1.39", "74 In3Zn 74 1.3 0.85 0.85", "75 In2Ga 75 1.0 1.61 1.05", "76 In3Ga 76 1.4 1.01 1.01", "77 In2GaZn 77 0.4 1.40 1.04", "78 In4 78 0.5 2.19 2.19", "79 In4 79 0.3 2.04 1.91", "80 In4 80 0.6 1.87 1.87", "81 In2GaZn 169 1.7 0.95 1.19", "82 In3 82 0.5 1.51 1.51", "83 In2Ga 83 0.6 0.75 0.51", "84 In3 84 0.8 1.07 1.07", "85 In3Zn 156 3.0 0.44 none", "86 In3Ga 86 1.3 1.60 1.60", "87 In3 87 0.8 0.68 0.37", "88 In3 88 0.7 0.85 0.84", "89 In3Ga 89 1.0 0.62 0.50", "90 In3Zn 76 2.1 1.01 none", "91 In2GaZn 91 0.8 1.50 1.15", "92 Ga2Zn 92 1.7 2.27 2.27", "93 In4 120 1.9 1.48 1.94", "94 In3 94 0.7 1.71 1.26", "95 In3Zn 95 1.0 2.07 1.53", "96 In3 96 0.4 2.98 2.98", "97 In4 97 0.5 0.63 0.02", "98 In4 97 2.4 0.63 none", "99 In4 99 0.8 2.01 2.01", "100 In3 100 0.9 0.74 0.68", "101 In4 101 1.1 1.41 1.24", "102 In3Ga 102 0.5 1.65 1.24", "103 In4 103 0.6 0.89 0.57", "104 In3Zn 154 2.5 0.74 1.54", "105 In3Zn 105 0.8 1.35 0.60", "106 In4 106 1.4 0.63 0.59", "107 In4 97 2.6 0.63 2.64", "108 In4 108 0.8 1.67 1.28", "109 In3 109 1.0 1.72 1.72", "110 In2Ga 110 1.1 2.62 2.62", "111 In3Ga 111 0.9 1.35 1.11", "112 In4 97 2.7 0.63 1.10", "113 In3Ga 113 0.8 1.13 0.81", "114 In4 114 0.6 2.09 2.09", "115 In3 115 1.1 1.85 1.26", "116 In3 116 1.1 2.09 1.36", "117 In3 117 0.9 1.39 1.17", "118 In2Zn 118 0.6 1.22 0.91", "119 In4 119 1.2 1.52 1.52", "120 In4 120 0.9 1.48 1.48", "121 In2Ga 121 1.4 2.26 2.26", "122 In3Ga 122 1.2 2.37 2.37", "123 In4 123 0.5 0.93 0.09", "124 In4 124 0.3 1.84 1.84", "125 In3Ga 123 2.4 1.13 1.92", "126 In4 126 0.6 1.09 1.09", "127 In3 127 0.6 1.39 1.23", "128 In3 128 0.4 0.42 0.42", "129 In3 129 0.6 2.18 2.18", "130 In3Ga 130 0.4 2.23 2.11", "131 In2GaZn 131 0.6 1.77 1.77", "132 In2Ga 132 0.9 1.94 1.94", "133 In3Ga 133 0.6 1.62 1.62", "134 In3Zn 106 1.4 1.18 1.48", "135 In3Zn 135 1.5 0.58 0.53", "136 In2Ga 136 0.8 1.66 1.66", "137 In4 137 0.6 1.70 1.25", "138 In4 138 0.5 1.67 1.67", "139 In4 156 2.0 0.27 0.49", "140 In3 140 0.6 1.35 1.10", "141 In3 141 0.8 1.17 1.17", "142 In2Ga 142 0.9 2.51 2.48", "143 In2Ga 143 0.5 1.51 1.51", "144 In4 87 2.8 0.68 none", "145 In2Zn2 145 1.2 0.30 0.16", "146 In4 146 0.6 1.00 1.00", "147 In3Zn 147 0.6 1.60 1.58", "148 In4 148 0.6 1.61 0.95", "149 In4 123 2.5 0.93 0.16", "150 In2Ga 150 1.0 1.83 1.38", "151 In4 151 1.4 1.52 0.84", "152 In3Zn 152 0.7 1.29 1.11", "153 In3Zn 153 0.5 1.10 1.00", "154 In4 154 0.3 0.77 0.00", "155 In4 155 0.4 2.74 2.74", "156 In3Zn 156 0.8 0.36 0.11", "157 In4 157 1.3 1.58 1.38", "158 In3 158 0.7 1.31 1.31", "159 In3 159 0.7 0.96 0.76", "160 In2Zn2 160 0.5 1.37 1.09", "161 In4 83 2.0 0.88 none", "162 In4 162 0.7 1.20 0.81", "163 In3 163 1.5 0.79 0.39", "164 In3 164 0.7 1.36 1.36", "165 In3 165 0.7 3.43 2.89", "166 In4 166 0.4 1.08 0.97", "167 In2GaZn 167 0.5 3.65 3.65", "168 In4 168 0.9 1.91 1.91", "169 In2Ga 169 1.1 1.13 0.95", "170 In4 170 1.2 1.16 1.16", "171 In3Zn 171 1.0 1.14 1.14", "172 In2Zn 172 0.9 1.61 0.82", "173 In3 173 0.9 2.02 2.02", "174 In4 174 0.6 1.11 1.11", "175 In4 175 0.6 0.93 0.52", "176 In3 103 2.1 0.61 0.36"], "after_a_plain_relaxation": {"mean_eV": 1.39, "standard_deviation_eV": 0.64, "mean_by_metals_eV": {"In3Zn": "1.08 at 14 sites", "In4": "1.28 at 38 sites", "In3": "1.46 at 23 sites", "In3Ga": "1.47 at 10 sites", "In2Ga": "1.78 at 10 sites", "In2GaZn": "1.85 at 5 sites"}}}, "cell's_gap_eV": {"r²SCAN": 1.1, "HSE06": 2.11, "DD-PBE0": 2.8, "HISS": 3.0, "HSE06, relaxed": 2.17}, "lowest_at_charge_+2": [{"site": "O 154 (In4)", "its_metals_in_the_perfect_film_(and_how_many_O_each_has)": "In at 2.05 Å (6 O), In at 2.05 Å (6 O), In at 2.14 Å (6 O), In at 2.41 Å (7 O)", "film's_change": {"furthest_move": "In by 2.12 Å", "move_over_0.5_Å": "2 In and 6 O", "bonds_broken": "7 In–O and 1 Zn–O", "bonds_made": "6 In–O"}, "atoms_within_3.5_Å_xyz": "O 0.53 0.84 1.45; In 0.94 1.72 -0.40; In -1.98 -0.35 -0.20; O 1.03 -2.10 0.06; O -1.08 -0.36 -2.09; O 2.02 0.23 -1.36; In 1.82 -0.79 1.57; In 0.88 -1.19 -2.25; O -2.44 -0.01 1.77; O -1.85 -2.41 0.47; O -0.23 2.22 -2.21; O -2.78 1.71 -0.58; O -0.15 3.43 0.27", "formation_energy_eV": {"r²SCAN": 1.19, "HSE06": 1.14, "DD-PBE0": 1.76, "HISS": 2.06, "HSE06, relaxed": 1.19}}, {"site": "O 154 (In4)", "its_metals_in_the_perfect_film_(and_how_many_O_each_has)": "In at 2.05 Å (6 O), In at 2.05 Å (6 O), In at 2.14 Å (6 O), In at 2.41 Å (7 O)", "film's_change": {"furthest_move": "In by 2.01 Å", "move_over_0.5_Å": "2 In and 5 O", "bonds_broken": "6 In–O and 1 Zn–O", "bonds_made": "4 In–O"}, "atoms_within_3.5_Å_xyz": "O 0.55 0.85 1.46; In 0.93 1.72 -0.40; In -1.97 -0.35 -0.21; O 1.06 -2.11 0.09; O -1.07 -0.36 -2.09; O 2.02 0.22 -1.33; In 1.83 -0.78 1.57; In 0.90 -1.19 -2.25; O -2.43 0.00 1.76; O -1.84 -2.41 0.46; O -0.23 2.21 -2.21; O -2.79 1.71 -0.58; O -0.17 3.41 0.27", "formation_energy_eV": {"r²SCAN": 1.2, "HSE06": 1.14, "DD-PBE0": 1.76, "HISS": 2.06, "HSE06, relaxed": 1.17}}, {"site": "O 154 (In4)", "its_metals_in_the_perfect_film_(and_how_many_O_each_has)": "In at 2.05 Å (6 O), In at 2.05 Å (6 O), In at 2.14 Å (6 O), In at 2.41 Å (7 O)", "film's_change": {"furthest_move": "In by 1.94 Å", "move_over_0.5_Å": "1 In, 4 O and 1 Zn", "bonds_broken": "5 In–O and 1 Zn–O", "bonds_made": "5 In–O"}, "atoms_within_3.5_Å_xyz": "O 0.51 0.84 1.44; In -1.95 -0.30 -0.17; In 0.92 1.73 -0.41; O -1.04 -0.33 -2.06; O 1.04 -2.16 0.08; O 2.04 0.20 -1.26; In 1.81 -0.79 1.53; In 0.92 -1.19 -2.22; O -1.81 -2.33 0.49; O -2.48 0.01 1.80; O -0.23 2.23 -2.21; O -2.83 1.71 -0.55; O -0.18 3.42 0.27", "formation_energy_eV": {"r²SCAN": 1.21, "HSE06": 1.11, "DD-PBE0": 1.73, "HISS": 2.0, "HSE06, relaxed": 1.17}}], "lowest_at_charge_0,_from_225_starts": [{"site": "O 172 (In2Zn)", "trapped_electrons": {"of_the_highest_filled_level": "In with 4 O has 25% (and gains 0.70 e), In with 4 O has 12% (and gains 0.36 e)", "closest_of_those_metals": "In–In at 2.97 Å, against 3.51 in the perfect film"}, "film's_change": {"furthest_move": "In by 0.37 Å"}, "atoms_within_3.5_Å_xyz": "In 1.37 -0.64 -0.60; In -0.72 1.44 -0.94; Zn -1.88 -1.10 0.62; O -2.20 -0.22 -1.19; O -2.13 0.39 1.80; O 0.10 2.76 0.61; O -0.94 -2.72 0.96; O 1.35 0.78 2.61; In -0.53 1.67 2.52; O 2.43 0.95 -1.74; O 2.91 -0.86 1.00; O 1.80 -2.80 -0.44", "formation_energy_eV": {"r²SCAN": 2.63, "HSE06": 2.46, "DD-PBE0": 2.47, "HISS": 2.9, "HSE06, relaxed": 2.45}}, {"site": "O 140 (In3)", "trapped_electrons": {"of_the_highest_filled_level": "In with 4 O has 19% (and gains 0.57 e), In with 4 O has 16% (and gains 0.49 e)", "closest_of_those_metals": "In–In at 2.81 Å, against 3.35 in the perfect film"}, "film's_change": {"furthest_move": "In by 0.41 Å"}, "atoms_within_3.5_Å_xyz": "In 0.68 0.14 1.49; In -1.67 -0.76 0.25; In -0.46 1.50 -1.64; O -0.57 -2.67 -0.23; O -2.40 0.82 -1.03; O -0.44 2.79 0.07; O 1.61 1.52 -1.86; O -0.69 -0.42 -2.81; O 2.27 -1.52 1.07; O 2.16 1.59 1.58; O 0.04 -1.59 2.72; In 0.31 -2.38 -2.37; O -0.23 1.47 3.07", "formation_energy_eV": {"r²SCAN": 2.71, "HSE06": 2.49, "DD-PBE0": 2.5, "HISS": 2.94, "HSE06, relaxed": 2.49}}], "level_(+2/0)_from_the_conduction_edge_eV": {"r²SCAN": 0.72, "HSE06": 0.67, "DD-PBE0": 0.37, "HISS": 0.45, "HSE06, relaxed": 0.64}, "methods_agree_on_its_sign": true, "notes": ["In the search, the defect was undone at 29 minima of charge +2, and the film gained under 0.05 eV at each.", "Of the minima that the fit picked, 1 was passed over for a likely gain of the film's, which wasn't added back."], "run_times": ["rough r²SCAN relaxations of a search, in our DFT code, 124 runs (176 atoms): 105 to 2,278 s each on 4 vCPUs (AMD EPYC, Intel Xeon).", "relaxations with a learned potential, and not DFT, 2 runs (176 atoms): 60 to 61 s each on one shared H100.", "anneals by molecular dynamics, and relaxations with a learned potential, and not DFT, 2 runs (176 atoms): 246 to 386 s each on one shared H100.", "r²SCAN single points at the search's sites, with the search for lower states, in our DFT code, 7 runs (176 atoms): 66 to 143 s each on one H100.", "r²SCAN relaxation and single point, in our DFT code, 10 runs (176 to 177 atoms): 208 to 885 s each on 8 vCPUs (AMD EPYC, Intel Xeon).", "single points in HSE06, DD-PBE0, HISS, with the search for lower states, in our DFT code, 27 runs (176 atoms): 41 to 71 s each on one H100.", "HSE06 relaxation and single point, in our DFT code, 9 runs (176 atoms): 24 to 35 s each on one H100.", "single points in HSE06, DD-PBE0, HISS, with the search for lower states, in our DFT code (177 atoms): 40 s on one H200.", "HSE06 relaxation and single point, in our DFT code (177 atoms): 27 s on one H200.", "rough r²SCAN relaxations of a search, in our DFT code (177 atoms): 32 s on 8 vCPUs (AMD EPYC).", "single points in r²SCAN, HSE06, DD-PBE0, HISS, with the search for lower states, in our DFT code (177 atoms): 156 s on one H200.", "single points in HSE06, with the search for lower states, in our DFT code (177 atoms): 43 s on one H200.", "the whole cell's rough r²SCAN force constants, by finite differences, in our DFT code, 25 runs (176 atoms): 152 to 239 s each on one H100.", "r²SCAN saddle search and single point, in our DFT code, 18 runs (176 atoms): 256 to 921 s each on 8 vCPUs (AMD EPYC, Intel Xeon).", "HSE06 saddle search and single point, in our DFT code, 17 runs (176 atoms): 30 to 84 s each on one H100.", "the molecule O₂ in each method, in our DFT code (2 atoms): 82 s on one H200."]}